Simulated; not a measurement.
{"formula": "AlP", "space_group": "P4_2/mnm", "property": "electric field gradients and quadrupole couplings", "method": {"name": "r²SCAN", "program": "dft", "known_error": "In our tests on 74 crystals, 83 quadrupole couplings of various elements lay typically 10% from the measured ones, and within 25% four times in five, though small ones can be far off."}, "notes": ["The gradients are for atoms at rest. Vzz is the tensor's principal value of largest size. A coupling is the size of eQVzz/h, for the isotope's tabulated quadrupole moment Q (Stone, IAEA, INDC(NDS)-0833, 2021).", "The remaining notes are on the crystal's structure and ground state.", "The gap in r²SCAN is typically 20 to 30% too narrow, by our tests."], "values": {"sites": {"Al": {"Vzz_1e21_V_per_m2": 0.75, "asymmetry": 0.33, "Vzz_axis": "at right angles to c", "isotope": "27Al", "quadrupole_coupling_size_MHz": 2.64, "highest_NQR_line_MHz": 0.776}, "P": {"Vzz_1e21_V_per_m2": -0.09, "asymmetry": 0.08}}}, "structure": {"cell": {"a": 6.643, "c": 3.898}, "sites": [["Al", "4f", 0.1721, 0.1721, 0], ["P", "4g", 0.1872, 0.8128, 0]], "relaxed_in": "r²SCAN", "starting_structure": "a calculated one from the Alexandria database"}, "ground_state": {"method": "r²SCAN", "program": "dft", "energy_above_hull_meV_per_atom": 72, "magnetic_order": "none"}, "notes_on_the_results": {"notes": ["By Löwdin's projections, Al's p orbital along the axis of Vzz holds 0.55 electrons, and the two across it 0.57 each on average. These counts move charge from anions to cations, so they compare only between sites with like neighbours, and to about 0.03 electron. In our tests an imbalance of under 0.2 electron followed the gradient poorly.", "The remaining notes are on the crystal's structure and ground state.", "The crystal lies 72 meV per atom above another structure of this formula, a measured one (COD 9008831) in space group F-43m."]}, "run_times": {"this_property": ["r²SCAN single point with electric field gradients (8 atoms, 216 k-points): 5 s on 4 vCPUs (AMD EPYC).", "r²SCAN single point (8 atoms, 216 k-points): 5 s on 4 vCPUs (AMD EPYC).", "Together these used 40 vCPU-seconds."]}}